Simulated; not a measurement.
{"series": "Responses to fields and strains: Hf0.5Zr0.5O2 with 2 Ga on cation sites and 1 anion vacancy, in a cell of 32 formula units, as a (001) film", "what_changes": "the strain", "about": "These values are gathered from the members' own records, and the series may have further members that aren't given here. A pair of members is compared in the methods that have both. The methods disagree on it if two put it in opposite orders, each by more than any stated margin, and it's otherwise too close to tell if one is within that margin. Signs are counted likewise. A percentage is null where the mean size is within the margin. Agreement between methods doesn't show that they're right.", "quantities": [{"quantity": "the polar phase's static permittivity normal to the film", "methods_and_checks": ["DFT, for one domain at 0 K, from structures that the learned potential PET-MAD proposed. Each functional has its own relaxations. Against measurements, the static permittivity of stress-free cells in r²SCAN+rVV10 had errors of −31 to +145% (8 values) in HfO2 and its alloys and −11 to +27% (6 values) in ZrO2 and its alloys."], "members": [{"member": "-3%", "r²SCAN+rVV10": 27.2, "r²SCAN": 27.6, "PBEsol": 29.1, "LDA": 27.2}, {"member": "-2%", "r²SCAN+rVV10": 27.2, "r²SCAN": 27.7, "PBEsol": 28.8, "LDA": 27.4}, {"member": "-1%", "r²SCAN+rVV10": 27.5, "r²SCAN": 28.1, "PBEsol": 28.8, "LDA": 27.7}, {"member": "0%", "r²SCAN+rVV10": 28.0, "r²SCAN": 28.7, "PBEsol": 28.9, "LDA": 28.1}, {"member": "1%", "r²SCAN+rVV10": 28.5, "r²SCAN": 29.3, "PBEsol": 29.3, "LDA": 28.2}, {"member": "2%", "r²SCAN+rVV10": 29.1, "r²SCAN": 30.7, "PBEsol": 29.9, "LDA": 28.3}, {"member": "3%", "note": "No value in r²SCAN+rVV10. It distorted past our own limits for counting it as that phase, or changed its variant."}], "agreement": {"margin": 0.3, "all methods": {"on_each_member's_sign": {"agree": 6, "disagree": 0}, "on_each_pair's_order": {"agree": 5, "disagree": 0, "too_close_to_tell": 10}}, "r²SCAN against r²SCAN+rVV10": {"on_each_member's_sign": {"agree": 6, "disagree": 0}, "on_each_pair's_order": {"agree": 12, "disagree": 0, "too_close_to_tell": 3}, "mean_difference": 0.767, "mean_absolute_difference_as_percent_of_the_mean_size": 2.7, "mean_absolute_difference_in_changes_between_members_as_percent_of_their_mean_size": 50.4}, "PBEsol against r²SCAN+rVV10": {"on_each_member's_sign": {"agree": 6, "disagree": 0}, "on_each_pair's_order": {"agree": 8, "disagree": 0, "too_close_to_tell": 7}, "mean_difference": 1.22, "mean_absolute_difference_as_percent_of_the_mean_size": 4.4, "mean_absolute_difference_in_changes_between_members_as_percent_of_their_mean_size": 59.7}, "LDA against r²SCAN+rVV10": {"on_each_member's_sign": {"agree": 6, "disagree": 0}, "on_each_pair's_order": {"agree": 9, "disagree": 0, "too_close_to_tell": 6}, "mean_difference": -0.1, "mean_absolute_difference_as_percent_of_the_mean_size": 1.0, "mean_absolute_difference_in_changes_between_members_as_percent_of_their_mean_size": 47.5}}}, {"quantity": "the polar phase's e33, in C/m²", "methods_and_checks": ["DFT, for one domain at 0 K, from structures that the learned potential PET-MAD proposed. Each functional has its own relaxations. Signs are for an axis along the polarisation, as counted from the fluorite structure. This quantity wasn't checked against measurements in HfO2 or ZrO2."], "members": [{"member": "-3%", "r²SCAN+rVV10": -0.02, "r²SCAN": 0.11, "PBEsol": 0.13, "LDA": -0.23}, {"member": "-2%", "r²SCAN+rVV10": -0.47, "r²SCAN": -0.36, "PBEsol": -0.34, "LDA": -0.55}, {"member": "-1%", "r²SCAN+rVV10": -0.86, "r²SCAN": -0.77, "PBEsol": -0.77, "LDA": -0.87}, {"member": "0%", "r²SCAN+rVV10": -1.23, "r²SCAN": -1.13, "PBEsol": -1.17, "LDA": -1.22}, {"member": "1%", "r²SCAN+rVV10": -1.54, "r²SCAN": -1.47, "PBEsol": -1.5, "LDA": -1.58}, {"member": "2%", "r²SCAN+rVV10": -1.83, "r²SCAN": -1.92, "PBEsol": -1.8, "LDA": -1.86}, {"member": "3%", "note": "No value in r²SCAN+rVV10. It distorted past our own limits for counting it as that phase, or changed its variant."}], "agreement": {"margin": 0.015, "all methods": {"on_each_member's_sign": {"agree": 5, "disagree": 1}, "on_each_pair's_order": {"agree": 15, "disagree": 0}}, "r²SCAN against r²SCAN+rVV10": {"on_each_member's_sign": {"agree": 5, "disagree": 1}, "on_each_pair's_order": {"agree": 15, "disagree": 0}, "mean_difference": 0.0683, "mean_absolute_difference_as_percent_of_the_mean_size": 9.9, "mean_absolute_difference_in_changes_between_members_as_percent_of_their_mean_size": 9.7}, "PBEsol against r²SCAN+rVV10": {"on_each_member's_sign": {"agree": 5, "disagree": 1}, "on_each_pair's_order": {"agree": 15, "disagree": 0}, "mean_difference": 0.0833, "mean_absolute_difference_as_percent_of_the_mean_size": 8.4, "mean_absolute_difference_in_changes_between_members_as_percent_of_their_mean_size": 7.1}, "LDA against r²SCAN+rVV10": {"on_each_member's_sign": {"agree": 6, "disagree": 0}, "on_each_pair's_order": {"agree": 15, "disagree": 0}, "mean_difference": -0.06, "mean_absolute_difference_as_percent_of_the_mean_size": 6.4, "mean_absolute_difference_in_changes_between_members_as_percent_of_their_mean_size": 10.5}}}, {"quantity": "the polar phase's d33 with its plane clamped, in pm/V", "methods_and_checks": ["DFT, for one domain at 0 K, from structures that the learned potential PET-MAD proposed. Each functional has its own relaxations. Signs are for an axis along the polarisation, as counted from the fluorite structure. This quantity wasn't checked against measurements in HfO2 or ZrO2."], "members": [{"member": "-3%", "r²SCAN+rVV10": -0.06, "r²SCAN": 0.26, "PBEsol": 0.31, "LDA": -0.52}, {"member": "-2%", "r²SCAN+rVV10": -1.1, "r²SCAN": -0.84, "PBEsol": -0.82, "LDA": -1.27}, {"member": "-1%", "r²SCAN+rVV10": -2.09, "r²SCAN": -1.89, "PBEsol": -1.94, "LDA": -2.09}, {"member": "0%", "r²SCAN+rVV10": -3.11, "r²SCAN": -2.9, "PBEsol": -3.1, "LDA": -3.07}, {"member": "1%", "r²SCAN+rVV10": -4.08, "r²SCAN": -3.93, "PBEsol": -4.18, "LDA": -4.22}, {"member": "2%", "note": "Its own record lists a doubt. The polar phase's softest strain has a modulus of 43 GPa in r²SCAN+rVV10, 27 GPa in r²SCAN, 41 GPa in PBEsol and 53 GPa in LDA, so the constants d that involve it are uncertain.", "r²SCAN+rVV10": -5.11, "r²SCAN": -5.43, "PBEsol": -5.26, "LDA": -5.22}, {"member": "3%", "note": "No value in r²SCAN+rVV10. It distorted past our own limits for counting it as that phase, or changed its variant."}], "agreement": {"margin": 0.05, "all methods": {"on_each_member's_sign": {"agree": 5, "disagree": 1}, "on_each_pair's_order": {"agree": 15, "disagree": 0}}, "r²SCAN against r²SCAN+rVV10": {"on_each_member's_sign": {"agree": 5, "disagree": 1}, "on_each_pair's_order": {"agree": 15, "disagree": 0}, "mean_difference": 0.137, "mean_absolute_difference_as_percent_of_the_mean_size": 9.4, "mean_absolute_difference_in_changes_between_members_as_percent_of_their_mean_size": 10.1}, "PBEsol against r²SCAN+rVV10": {"on_each_member's_sign": {"agree": 5, "disagree": 1}, "on_each_pair's_order": {"agree": 15, "disagree": 0}, "mean_difference": 0.0933, "mean_absolute_difference_as_percent_of_the_mean_size": 6.8, "mean_absolute_difference_in_changes_between_members_as_percent_of_their_mean_size": 11.0}, "LDA against r²SCAN+rVV10": {"on_each_member's_sign": {"agree": 6, "disagree": 0}, "on_each_pair's_order": {"agree": 15, "disagree": 0}, "mean_difference": -0.14, "mean_absolute_difference_as_percent_of_the_mean_size": 5.9, "mean_absolute_difference_in_changes_between_members_as_percent_of_their_mean_size": 8.6}}}, {"quantity": "the tetragonal phase's static permittivity normal to the film, with its fourfold axis along the film's normal", "methods_and_checks": ["DFT, for one domain at 0 K, from structures that the learned potential PET-MAD proposed. Each functional has its own relaxations. Against measurements, the static permittivity of stress-free cells in r²SCAN+rVV10 had errors of −31 to +145% (8 values) in HfO2 and its alloys and −11 to +27% (6 values) in ZrO2 and its alloys."], "members": [{"member": "-3%", "note": "In r²SCAN the tetragonal cell has distorted with the cell's own period, and only 50% of the Hf and Zr that could have eight bonds keep them. That can halve its permittivity. The other methods are in a less distorted form.", "r²SCAN+rVV10": 17.7, "r²SCAN": 17.9, "PBEsol": 18.9, "LDA": 19.0}, {"member": "-2%", "note": "In r²SCAN+rVV10, r²SCAN and PBEsol the tetragonal cell has distorted with the cell's own period, and only 38 to 53% of the Hf and Zr that could have eight bonds keep them. That can halve its permittivity. The other methods are in a less distorted form.", "r²SCAN+rVV10": 18.8, "r²SCAN": 19.0, "PBEsol": 20.2, "LDA": 19.4}], "agreement": {"margin": 0.2, "all methods": {"on_each_member's_sign": {"agree": 2, "disagree": 0}, "on_each_pair's_order": {"agree": 1, "disagree": 0}}, "r²SCAN against r²SCAN+rVV10": {"on_each_member's_sign": {"agree": 2, "disagree": 0}, "on_each_pair's_order": {"agree": 1, "disagree": 0}, "mean_difference": 0.2, "mean_absolute_difference_as_percent_of_the_mean_size": 1.1, "mean_absolute_difference_in_changes_between_members_as_percent_of_their_mean_size": 0.0}, "PBEsol against r²SCAN+rVV10": {"on_each_member's_sign": {"agree": 2, "disagree": 0}, "on_each_pair's_order": {"agree": 1, "disagree": 0}, "mean_difference": 1.3, "mean_absolute_difference_as_percent_of_the_mean_size": 7.1, "mean_absolute_difference_in_changes_between_members_as_percent_of_their_mean_size": 18.2}, "LDA against r²SCAN+rVV10": {"on_each_member's_sign": {"agree": 2, "disagree": 0}, "on_each_pair's_order": {"agree": 1, "disagree": 0}, "mean_difference": 0.95, "mean_absolute_difference_as_percent_of_the_mean_size": 5.2, "mean_absolute_difference_in_changes_between_members_as_percent_of_their_mean_size": 63.6}}}, {"quantity": "the monoclinic phase's static permittivity normal to the film, with its long axis (when stress-free) along the film's normal and its twofold axis in the film's plane", "methods_and_checks": ["DFT, for one domain at 0 K, from structures that the learned potential PET-MAD proposed. Each functional has its own relaxations. Against measurements, the static permittivity of stress-free cells in r²SCAN+rVV10 had errors of −31 to +145% (8 values) in HfO2 and its alloys and −11 to +27% (6 values) in ZrO2 and its alloys."], "members": [{"member": "-3%", "r²SCAN+rVV10": 15.5, "r²SCAN": 15.6, "PBEsol": 16.0, "LDA": 15.3}, {"member": "-2%", "r²SCAN+rVV10": 15.6, "r²SCAN": 16.0, "PBEsol": 16.2, "LDA": 15.4}, {"member": "-1%", "r²SCAN+rVV10": 15.9, "r²SCAN": 16.2, "PBEsol": 16.5, "LDA": 15.6}, {"member": "0%", "r²SCAN+rVV10": 15.9, "r²SCAN": 16.1, "PBEsol": 16.5, "LDA": 15.7}], "agreement": {"margin": 0.2, "all methods": {"on_each_member's_sign": {"agree": 4, "disagree": 0}, "on_each_pair's_order": {"agree": 2, "disagree": 0, "too_close_to_tell": 4}}, "r²SCAN against r²SCAN+rVV10": {"on_each_member's_sign": {"agree": 4, "disagree": 0}, "on_each_pair's_order": {"agree": 2, "disagree": 0, "too_close_to_tell": 4}, "mean_difference": 0.25, "mean_absolute_difference_as_percent_of_the_mean_size": 1.6, "mean_absolute_difference_in_changes_between_members_as_percent_of_their_mean_size": 66.7}, "PBEsol against r²SCAN+rVV10": {"on_each_member's_sign": {"agree": 4, "disagree": 0}, "on_each_pair's_order": {"agree": 4, "disagree": 0, "too_close_to_tell": 2}, "mean_difference": 0.575, "mean_absolute_difference_as_percent_of_the_mean_size": 3.7, "mean_absolute_difference_in_changes_between_members_as_percent_of_their_mean_size": 20.0}, "LDA against r²SCAN+rVV10": {"on_each_member's_sign": {"agree": 4, "disagree": 0}, "on_each_pair's_order": {"agree": 3, "disagree": 0, "too_close_to_tell": 3}, "mean_difference": -0.225, "mean_absolute_difference_as_percent_of_the_mean_size": 1.4, "mean_absolute_difference_in_changes_between_members_as_percent_of_their_mean_size": 20.0}}}, {"quantity": "the tetragonal phase's static permittivity normal to the film, with its fourfold axis in the film's plane", "methods_and_checks": ["DFT, for one domain at 0 K, from structures that the learned potential PET-MAD proposed. Each functional has its own relaxations. Against measurements, the static permittivity of stress-free cells in r²SCAN+rVV10 had errors of −31 to +145% (8 values) in HfO2 and its alloys and −11 to +27% (6 values) in ZrO2 and its alloys."], "members": [{"member": "-1%", "note": "In r²SCAN the tetragonal cell has distorted with the cell's own period, and only 57% of the Hf and Zr that could have eight bonds keep them. That can halve its permittivity. The other methods are in a less distorted form. The tetragonal phase's ions don't respond linearly to fields of ±1 MV/cm in r²SCAN+rVV10, so its linear values may hold only for much smaller ones.", "r²SCAN+rVV10": 63.1, "r²SCAN": 65.5, "PBEsol": 65.9, "LDA": 48.7}, {"member": "0%", "note": "In every method the tetragonal cell has distorted with the cell's own period, and only 46 to 72% of the Hf and Zr that could have eight bonds keep them. That can halve its permittivity.", "r²SCAN+rVV10": 71.3, "r²SCAN": 60.9, "PBEsol": 50.9, "LDA": 49.4}, {"member": "1%", "note": "In every method the tetragonal cell has distorted with the cell's own period, and only 27 to 46% of the Hf and Zr that could have eight bonds keep them. That can halve its permittivity. The tetragonal phase's atoms moved further after its cell was relaxed, which leaves a stress of 0.3 GPa in r²SCAN+rVV10.", "LDA": 38.6}]}, {"quantity": "the monoclinic phase's static permittivity normal to the film, with its long axis (when stress-free) in the film's plane and its twofold axis in the film's plane", "methods_and_checks": ["DFT, for one domain at 0 K, from structures that the learned potential PET-MAD proposed. Each functional has its own relaxations. Against measurements, the static permittivity of stress-free cells in r²SCAN+rVV10 had errors of −31 to +145% (8 values) in HfO2 and its alloys and −11 to +27% (6 values) in ZrO2 and its alloys."], "members": [{"member": "1%", "r²SCAN+rVV10": 20.8, "r²SCAN": 21.1, "PBEsol": 21.8, "LDA": 20.8}, {"member": "2%", "r²SCAN+rVV10": 20.6, "r²SCAN": 20.9, "PBEsol": 21.6, "LDA": 20.6}, {"member": "3%", "r²SCAN+rVV10": 20.4, "r²SCAN": 20.7, "PBEsol": 21.4, "LDA": 20.4}], "agreement": {"margin": 0.2, "all methods": {"on_each_member's_sign": {"agree": 3, "disagree": 0}, "on_each_pair's_order": {"agree": 1, "disagree": 0, "too_close_to_tell": 2}}, "r²SCAN against r²SCAN+rVV10": {"on_each_member's_sign": {"agree": 3, "disagree": 0}, "on_each_pair's_order": {"agree": 1, "disagree": 0, "too_close_to_tell": 2}, "mean_difference": 0.3, "mean_absolute_difference_as_percent_of_the_mean_size": 1.5, "mean_absolute_difference_in_changes_between_members_as_percent_of_their_mean_size": 0.0}, "PBEsol against r²SCAN+rVV10": {"on_each_member's_sign": {"agree": 3, "disagree": 0}, "on_each_pair's_order": {"agree": 1, "disagree": 0, "too_close_to_tell": 2}, "mean_difference": 1.0, "mean_absolute_difference_as_percent_of_the_mean_size": 4.9, "mean_absolute_difference_in_changes_between_members_as_percent_of_their_mean_size": 0.0}, "LDA against r²SCAN+rVV10": {"on_each_member's_sign": {"agree": 3, "disagree": 0}, "on_each_pair's_order": {"agree": 1, "disagree": 0, "too_close_to_tell": 2}, "mean_difference": 0.0, "mean_absolute_difference_as_percent_of_the_mean_size": 0.0, "mean_absolute_difference_in_changes_between_members_as_percent_of_their_mean_size": 0.0}}}]}